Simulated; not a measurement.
{"formula": "C30H39N3O7", "space_group": "P1", "property": "effective masses", "method": {"name": "r²SCAN+rVV10 without spin–orbit coupling or phonons, as the bare bands' conductivity masses, averaged over each edge's carriers at 300 K", "program": "The DFT code and BoltzTraP2 26.3.1"}, "notes": ["A carrier's mass is the harmonic mean over directions.", "The distance to the next band is the least at one k-point, among the states within 0.1 eV of the edge.", "A density-of-states mass gives the effective density of states at 300 K, and can lie under the conductivity mass where a band isn't parabolic.", "Values are capped at 50 mₑ. A heavier mass is only rough, and the interpolation's noise can make it far too light.", "Coordinates of k are in the reciprocal axes of the conventional cell.", "The remaining notes are on the crystal's structure and ground state.", "In a crystal of molecules, the gap in r²SCAN+rVV10 was typically 35 to 45% narrower than by G₀W₀ in our tests."], "structure": {"cell": {"a": 6.19, "b": 9.501, "c": 13.078, "alpha": 108.15, "beta": 93.72, "gamma": 105.88}, "sites": [["C", "1a", 0, 0, 0], ["C", "1a", -0.0022, 0.2101, 0.4821], ["C", "1a", 0.0116, 0.1353, 0.1051], ["C", "1a", 0.0273, 0.1759, 0.2974], ["C", "1a", 0.0619, 0.6381, 0.6927], ["C", "1a", 0.1133, 0.0618, 0.9157], ["C", "1a", 0.1123, 0.6107, 0.7886], ["C", "1a", 0.1392, 0.6395, 0.5063], ["C", "1a", 0.1967, 0.6154, 0.6116], ["C", "1a", 0.2974, 0.5596, 0.8048], ["C", "1a", 0.3548, 0.9486, 0.2828], ["C", "1a", 0.385, 0.5665, 0.6289], ["C", "1a", 0.4343, 0.5385, 0.7245], ["C", "1a", 0.5011, 0.59, 0.2624], ["C", "1a", 0.5065, 0.7394, 0.2411], ["C", "1a", 0.5122, 0.1394, 0.6403], ["C", "1a", 0.5418, 0.0187, 0.6727], ["C", "1a", 0.581, 0.6212, 0.3822], ["C", "1a", 0.6239, 0.4665, 0.096], ["C", "1a", 0.6599, 0.2004, 0.5781], ["C", "1a", 0.7264, 0.3597, 0.9113], ["C", "1a", 0.7206, 0.9603, 0.6437], ["C", "1a", 0.7594, 0.8902, 0.9506], ["C", "1a", 0.8211, 0.4454, 0.0324], ["C", "1a", 0.8336, 0.644, 0.3907], ["C", "1a", 0.8393, 0.1423, 0.5482], ["C", "1a", 0.8531, 0.2272, 0.0873], ["C", "1a", 0.8529, 0.5279, 0.2825], ["C", "1a", 0.869, 0.0223, 0.5821], ["C", "1a", 0.9781, 0.6103, 0.0518], ["H", "1a", 0.0155, 0.5645, 0.2564], ["H", "1a", 0.0164, 0.125, 0.8851], ["H", "1a", 0.0336, 0.6761, 0.1385], ["H", "1a", 0.0047, 0.6286, 0.8504], ["H", "1a", 0.123, 0.3886, 0.063], ["H", "1a", 0.1025, 0.9352, 0.0254], ["H", "1a", 0.1283, 0.6047, 1.0132], ["H", "1a", 0.121, 0.9644, 0.846], ["H", "1a", 0.1735, 0.2171, 0.5071], ["H", "1a", 0.1876, 0.2121, 0.1291], ["H", "1a", 0.1876, 0.5573, 0.4398], ["H", "1a", 0.2171, 0.9754, 0.3242], ["H", "1a", 0.2325, 0.7586, 0.5105], ["H", "1a", 0.2861, 0.1395, 0.9502], ["H", "1a", 0.3359, 0.5365, 0.8791], ["H", "1a", 0.3278, 0.5095, 0.2359], ["H", "1a", 0.3206, 0.9352, 0.1969], ["H", "1a", 0.3764, 0.1877, 0.6652], ["H", "1a", 0.4274, 0.9709, 0.7215], ["H", "1a", 0.4919, 0.5478, 0.5667], ["H", "1a", 0.5172, 0.038, 0.3211], ["H", "1a", 0.5017, 0.5163, 0.4005], ["H", "1a", 0.5798, 0.4989, 0.7358], ["H", "1a", 0.5419, 0.7199, 0.4371], ["H", "1a", 0.6174, 0.2421, 0.8984], ["H", "1a", 0.6258, 0.4197, 0.8802], ["H", "1a", 0.6387, 0.2955, 0.5532], ["H", "1a", 0.6544, 0.9489, 0.9202], ["H", "1a", 0.671, 0.8432, 0.008], ["H", "1a", 0.7445, 0.867, 0.6695], ["H", "1a", 0.7665, 0.7921, 0.8813], ["H", "1a", 0.8673, 0.3524, 0.8659], ["H", "1a", 0.829, 0.4136, 0.2906], ["H", "1a", 0.8171, 0.983, 0.1803], ["H", "1a", 0.8862, 0.6726, 0.0179], ["H", "1a", 0.9304, 0.7631, 0.3966], ["H", "1a", 0.9144, 0.6748, 0.6796], ["H", "1a", 1.0102, 0.978, 0.5608], ["H", "1a", 0.9932, 0.3265, 0.4894], ["O", "1a", 0.1694, 0.3048, 0.3266], ["O", "1a", 0.3607, 0.803, 0.2939], ["O", "1a", 0.4391, 0.4539, 0.0461], ["O", "1a", 0.648, 0.1823, 0.0901], ["O", "1a", 0.6277, 0.7947, 0.1855], ["O", "1a", 0.9016, 0.6149, 0.4851], ["O", "1a", 0.9265, 0.111, 0.3685], ["N", "1a", 0.6642, 0.5227, 0.2063], ["N", "1a", 0.9543, 0.3604, 0.0698], ["N", "1a", 0.9534, 0.0788, 0.1938]], "relaxed_in": "r²SCAN+rVV10", "starting_structure": "a measured one from the Crystallography Open Database"}, "values": {"electron_mass_mₑ": 13, "electron_masses_by_direction_mₑ": {"along a": 5.2, "at 17° from b": 33, "normal to the ab plane": "over 50"}, "electron_density_of_states_mass_mₑ": 9.0, "effective_density_of_conduction_states_at_300_K_per_cm3": 6.8e+20, "conduction_bottom_at": "zone-boundary point k = (0.5, −0.5, 0.5)", "distance_to_the_next_conduction_band_eV": 0.07, "hole_mass_mₑ": 43, "hole_masses_by_direction_mₑ": {"at 16° from [1−10]": 20, "at 9° from [110]": "over 50", "normal to the ab plane": "over 50"}, "hole_density_of_states_mass_mₑ": 11, "effective_density_of_valence_states_at_300_K_per_cm3": 9.2e+20, "valence_top_at": "zone-boundary point k = (0, 0.5, 0)", "distance_to_the_next_valence_band_eV": 0.16}, "ground_state": {"method": "r²SCAN+rVV10", "program": "dft", "energy_above_hull_meV_per_atom": 157, "magnetic_order": "none"}, "notes_on_the_results": {"notes": ["Electrons, whose edge lies at the zone-boundary point k = (0.5, −0.5, 0.5): 5.15 mₑ along a, 32.6 at 17° from b and 1200 normal to the ab plane, with a harmonic mean of 13.3. Their density-of-states mass, with all bands and valleys, is 9.00 mₑ. At the edge's own wavevector, the next band lies 0.15 eV higher. Among the states within 0.1 eV of the edge, that vertical distance falls to about 0.07 eV.", "Holes, whose edge lies at the zone-boundary point k = (0, 0.5, 0): 20.1 mₑ at 16° from [1−10], 51 at 9° from [110] and 880 normal to the ab plane, with a harmonic mean of 42.5. Their density-of-states mass, with all bands and valleys, is 11.0 mₑ. At the edge's own wavevector, the next band lies 0.25 eV lower. Among the states within 0.1 eV of the edge, that vertical distance falls to about 0.16 eV.", "The remaining notes are on the crystal's structure and ground state.", "Its volume ends 6% smaller than in the measured structure from which it began. The calculation leaves out thermal and zero-point expansion."], "on_the_method": {"known_error": "We have no test on crystals of molecules or on bands as narrow as its electrons' and holes', whose masses depend strongly on the functional, and whose real carriers often hop as small polarons."}}, "run_times": {"this_property": ["r²SCAN+rVV10 single point with band energies, 4 runs (79 atoms, 18 k-points): from 77 s (bands at 137 k-points) to 2.6 min (bands at 320 k-points) on 16 vCPUs, summing to 6.9 min.", "BoltzTraP2, band interpolation and Boltzmann transport (79 atoms, 9 bands, 150 irreducible k-points): 3 s on 4 vCPUs (AMD EPYC).", "Together these used 1.8 vCPU-hours."]}}